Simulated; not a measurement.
{"formula": "CsDy2Ag3Te5", "space_group": "Cmcm", "property": "Bader charges", "method": {"name": "r²SCAN+rVV10, with Bader's analysis of the density", "program": "our DFT code", "known_error": "In our tests on ten compounds of lanthanides with 4f in the core, our DFT code's charge on the lanthanide was 0.03 to 0.08 e higher than VASP's, and no other element's differed by more."}, "notes": ["Sites are numbered by element in the order of the structure's list, and are given only where an element's atoms differ by 0.05 e or more.", "A Bader charge is not an oxidation state: in a salt it's usually smaller, and in an alloy it also counts how the atoms share the space.", "Our own script averages the atoms' charges, and gives any maximum of the density on a bond between two like atoms of a non-metal or metalloid to those atoms.", "The values leave out spin–orbit coupling.", "The remaining notes are on the crystal's structure and ground state.", "Dy is calculated as trivalent, with its 4f electrons held in the core, so their moment and levels are left out. Its PAW file is pslibrary's, regenerated with an added f projector that was set by agreement with VASP.", "r²SCAN+rVV10 puts Cu's and Ag's filled d levels too high, so such a compound's gap is typically 0.6 to 1.1 eV too narrow, and can close.", "With spin–orbit coupling a gap in r²SCAN+rVV10 is usually too narrow, so it needn't be nearer the real one than the gap without.", "The ground state's values with spin–orbit coupling are our DFT code's without it, plus the changes that VASP finds in r²SCAN, since our DFT code can't add it with our PAW files that hold 4f electrons in the core."], "caution": "The crystal's structure or ground state is in some doubt; see the notes after the results.", "values": {"mean_charges_e": {"Cs": 0.77, "Ag": 0.12, "Dy": 1.78, "Te": -0.94}, "charges_of_unlike_sites_e": {"Ag1": 0.06, "Ag2": 0.15, "Te1": -0.88, "Te2": -1.01, "Te3": -0.89}, "mean_basin_volumes_Å3": {"Cs": 36.7, "Ag": 22.9, "Dy": 17.8, "Te": 39.5}}, "structure": {"cell": {"a": 4.521, "b": 16.207, "c": 18.476}, "sites": [["Cs", "4c", 0, 0.0567, 0.25], ["Ag", "4c", 0, 0.3405, 0.25], ["Ag", "8f", 0, 0.4179, 0.5334], ["Dy", "8f", 0, 0.1925, 0.5943], ["Te", "4c", 0, 0.7432, 0.25], ["Te", "8f", 0, 0.1765, 0.0715], ["Te", "8f", 0, 0.4356, 0.1193]], "relaxed_in": "r²SCAN+rVV10", "starting_structure": "a measured one from the Crystallography Open Database"}, "ground_state": {"method": "r²SCAN+rVV10", "program": "our DFT code", "energy_above_hull_meV_per_atom": 0, "magnetic_order_without_4f_moments": "none"}, "notes_on_the_results": {"notes": ["The remaining notes are on the crystal's structure and ground state.", "The ground state's band edges weren't searched for again with spin–orbit coupling, so its gap with that may be too wide."]}, "run_times": {"this_property": ["Our DFT code, r²SCAN+rVV10 single point with Bader charges (22 atoms, 54 k-points): 38 s on 16 vCPUs (AMD EPYC)."]}}